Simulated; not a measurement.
{"formula": "Sr2GeS4", "space_group": "Pnma", "property": "band gap", "method": {"name": "HSE06, without phonons or spin–orbit coupling, but for the values that name the coupling", "program": "dft", "known_error": "In our tests on 150 semiconductors to which it gave 1 to 4 eV, HSE06 missed the measured gap by 0.3 eV on average, and was up to about 1 eV too narrow in ionic ones."}, "caution": "The crystal's structure or ground state is in some doubt; see the notes after the results.", "values": {"band_gap_eV": 3.31, "gap_type": "direct", "valence_top_at": "Γ", "conduction_bottom_at": "Γ", "least_direct_gap_eV": 3.31, "band_gap_with_spin_orbit_eV": 3.3}, "structure": {"cell": {"a": 8.756, "b": 6.665, "c": 11.897}, "sites": [["Sr", "4c", 0.0562, 0.25, 0.1617], ["Sr", "4c", 0.3606, 0.25, 0.895], ["Ge", "4c", 0.2589, 0.25, 0.5559], ["S", "4c", 0.0025, 0.25, 0.8916], ["S", "4c", 0.2326, 0.25, 0.3726], ["S", "8d", 0.1465, 0.5179, 0.6202]], "relaxed_in": "r²SCAN+rVV10", "starting_structure": "a calculated one from the Open Quantum Materials Database"}, "ground_state": {"method": "r²SCAN+rVV10", "program": "dft", "energy_above_hull_meV_per_atom": 52, "band_gap_eV": 2.65, "magnetic_order": "none"}, "notes_on_the_results": {"notes": ["The gap with spin–orbit coupling is HSE06's, less the 0.01 eV that the coupling takes from the gap in r²SCAN on this structure.", "The remaining notes are on the crystal's structure and ground state.", "The crystal's relaxation moved far from the starting structure.", "The crystal lies 52 meV per atom above another structure of this formula, one from the Materials Project in space group P2_1/m."]}, "run_times": {"this_property": ["HSE06 single point with band energies (28 atoms, 18 k-points, bands at 6 k-points): 40 s on 32 vCPUs (Intel Xeon).", "r²SCAN single point (28 atoms, 18 k-points): 23 s on 4 vCPUs (Intel Xeon).", "r²SCAN single point (28 atoms, 72 k-points): 16 s on 16 vCPUs (Intel Xeon).", "r²SCAN single point with band energies (28 atoms, 18 k-points, bands at 38 k-points): 23 s on 16 vCPUs (Intel Xeon).", "r²SCAN single point with band energies (28 atoms, 18 k-points, bands at 4 k-points): 33 s on 4 vCPUs (Intel Xeon).", "r²SCAN+SOC single point with band energies (28 atoms, 18 k-points, with a search for the band edges over many further k-points): 38 s on 16 vCPUs (Intel Xeon).", "Together these used 46 vCPU-minutes.", "Of these, the runs added for a study of the band edges with spin–orbit coupling (methods run: r²SCAN, r²SCAN+SOC) used 24 vCPU-minutes.", "A calculation may also rest on runs that weren't added for it."]}}